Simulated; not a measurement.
{"material": "ScPd", "structure_type": "space group Pm-3m", "space_group": "Pm-3m (221)", "method": "Plane-wave PAW DFT, on a perfect, fully ordered crystal. r²SCAN, PBEsol and RPBE each relaxed it at 0 K within its space group, and searched its primitive cell for a lower electronic or magnetic state. Each keeps its own lattice. The main method is r²SCAN, whose lattice and moments any further method takes, with no such search. Spin–orbit coupling is left out unless it's named. Each film or square line is a flawless single crystal at 295 K, with the bulk's bands, and with walls that are assumed to scatter every electron diffusely. Grain boundaries, liners, surface states and confinement are left out, so the narrowest widths only show that model's limit. It's solved in the relaxation-time approximation, in which each state takes the transport time of the nearest patch of the Fermi surface in the bulk's full Boltzmann solution for scattering by phonons. A mean is over 192 evenly spread orientations, as for long grains in series.", "lab_check": "This model passed its lab check on elemental metals' films. With diffuse faces the main method differed from 16 measured rises in resistivity of thin single-crystal films, of 6 elemental metals and nearly all from one laboratory, by 39% on average (12 too low), where our limit for passing is 50%, and gave about half of the one magnet's. It differed from 12 less certain values by a factor of 1.5 on average. An earlier study of this model missed a stricter limit on more films. Lines are unchecked. No compound has a firm check.", "conventional_cell_by_method": {"r²SCAN": {"a_A": 3.294}, "PBEsol": {"a_A": 3.2666}, "RPBE": {"a_A": 3.3479}}, "primitive_cell_in_r²SCAN": {"vectors_A": [[3.294, 0.0, 0.0], [0.0, 3.294, 0.0], [0.0, 0.0, 3.294]], "fractional_sites": [["Sc", 0.0, 0.0, 0.0], ["Pd", 0.5, 0.5, 0.5]]}, "doubts": ["Some of these results are doubtful; see the notes after them."], "largest_difference_from_a_fuller_solution_on_the_Cartesian_axes_at_5_to_20_nm_percent": {"r²SCAN": 0.8, "PBEsol": 0.4, "RPBE": 0.7, "r²SCAN with spin–orbit coupling": 0.8}, "widths_nm": [2, 3, 4, 5, 7, 10, 15, 20, 30, 50], "mean_resistivity_uohm_cm": {"r²SCAN": {"bulk": 10.2, "film": [29.5, 23.5, 20.3, 18.3, 16.0, 14.2, 12.8, 12.1, 11.4, 10.9], "line": [51.5, 37.6, 30.7, 26.5, 21.6, 18.0, 15.3, 13.9, 12.6, 11.6]}, "PBEsol": {"bulk": 11.6, "film": [30.4, 24.5, 21.4, 19.4, 17.1, 15.4, 14.0, 13.4, 12.7, 12.3], "line": [51.6, 38.1, 31.4, 27.3, 22.6, 19.1, 16.5, 15.1, 13.9, 12.9]}, "RPBE": {"bulk": 10.4, "film": [30.2, 24.0, 20.7, 18.7, 16.3, 14.5, 13.0, 12.3, 11.6, 11.1], "line": [52.9, 38.6, 31.4, 27.1, 22.1, 18.4, 15.6, 14.2, 12.8, 11.8]}, "r²SCAN with spin–orbit coupling": {"bulk": 10.6, "film": [30.1, 23.9, 20.7, 18.7, 16.3, 14.5, 13.1, 12.4, 11.8, 11.2], "line": [52.3, 38.3, 31.2, 26.9, 22.1, 18.4, 15.6, 14.3, 12.9, 11.9]}}, "least_and_most_of_the_orientations_tried_in_r²SCAN_uohm_cm": {"film": {"5 nm": [14.6, 21.7], "10 nm": [12.6, 15.7], "20 nm": [11.4, 12.8]}, "line": {"5 nm": [19.3, 29.7], "10 nm": [14.9, 19.4], "20 nm": [12.6, 14.5]}}, "by_top_face_in_r²SCAN_uohm_cm": {"(001), with the current along [100]": {"film": {"5 nm": 14.6, "10 nm": 12.6, "20 nm": 11.4}, "line": {"5 nm": 19.3, "10 nm": 14.9, "20 nm": 12.6}}, "(001), with the current at right angles to [100]": {"film": {"5 nm": 14.6, "10 nm": 12.6, "20 nm": 11.4}, "line": {"5 nm": 19.3, "10 nm": 14.9, "20 nm": 12.6}}, "(110), with the current along [001]": {"film": {"5 nm": 15.5, "10 nm": 12.9, "20 nm": 11.5}, "line": {"5 nm": 19.4, "10 nm": 15.1, "20 nm": 12.7}}, "(110), with the current at right angles to [001]": {"film": {"5 nm": 21.7, "10 nm": 15.7, "20 nm": 12.8}, "line": {"5 nm": 26.6, "10 nm": 18.1, "20 nm": 13.9}}, "(111), with the current along [10-1]": {"film": {"5 nm": 19.9, "10 nm": 14.9, "20 nm": 12.4}, "line": {"5 nm": 27.1, "10 nm": 18.4, "20 nm": 14.1}}, "(111), with the current at right angles to [10-1]": {"film": {"5 nm": 19.9, "10 nm": 14.9, "20 nm": 12.4}, "line": {"5 nm": 27.5, "10 nm": 18.4, "20 nm": 14.1}}}, "mean_resistivity_of_a_10_nm_line": {"range_across_methods_as_percent_of_their_mean": 5.9, "over_copper's_in_the_same_functional": {"r²SCAN": 2.22, "PBEsol": 2.38, "RPBE": 2.12, "r²SCAN with spin–orbit coupling": 2.27}}, "mean_resistivity_of_a_5_nm_line": {"range_across_methods_as_percent_of_their_mean": 3.1, "over_copper's_in_the_same_functional": {"r²SCAN": 1.82, "PBEsol": 1.9, "RPBE": 1.76, "r²SCAN with spin–orbit coupling": 1.86}}, "notes_on_the_results": {"doubts": ["In RPBE the program warned that its phonons hadn't converged with their meshes."]}, "run_times": ["r²SCAN relaxation of the crystal, with a search for lower electronic states, in the DFT code (2 atoms): 17 s on 32 vCPUs (AMD EPYC).", "PBEsol relaxation of the crystal, with a search for lower electronic states, in the DFT code (2 atoms): 10 s on 32 vCPUs (AMD EPYC).", "RPBE relaxation of the crystal, with a search for lower electronic states, in the DFT code (2 atoms): 12 s on 32 vCPUs (AMD EPYC).", "r²SCAN phonons and phonon-limited resistivity, in the DFT code (2 atoms): 166 s on 32 vCPUs (AMD EPYC 9755).", "PBEsol phonons and phonon-limited resistivity, in the DFT code (2 atoms): 181 s on 32 vCPUs (Intel Xeon).", "RPBE phonons and phonon-limited resistivity, in the DFT code (2 atoms): 85 s on 32 vCPUs (Intel Xeon).", "r²SCAN with spin–orbit coupling phonons and phonon-limited resistivity, in the DFT code (2 atoms): 681 s on 32 vCPUs (AMD EPYC 9755)."]}